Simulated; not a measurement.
{"formula": "BaSrCrAmO6", "space_group": "C2/c", "property": "effective masses", "method": {"name": "r²SCAN+U without spin–orbit coupling or phonons, as the bare bands' conductivity masses, averaged over each edge's carriers at 300 K", "program": "The DFT code and BoltzTraP2 26.3.1", "known_error": "We have no test on magnets or on f bands, whose masses depend strongly on the functional and the U."}, "notes": ["A carrier's mass is the harmonic mean over directions.", "The distance to the next band is the least at one k-point, among the states within 0.1 eV of the edge.", "The moments are held in their order, which a real crystal may have lost at 300 K. Another order, even of nearly the same energy, can halve or double a heavy mass.", "Values are capped at 50 mₑ. A heavier mass is only rough, and the interpolation's noise can make it far too light.", "These masses can depend strongly on the U, and with the same U two codes differed by a quarter in one of our tests. Real carriers in such a crystal may hop as small polarons, which are left out.", "In reality an actinide's 5f bands are much changed by spin–orbit coupling and by correlation, which are left out, so the figures for any edge that is made of them are only a rough guide.", "The remaining notes are on the crystal's structure and ground state.", "Nearly all the compounds of Am from which the hull is built are copies of like elements' compounds, so a missing competing phase is likelier than usual.", "A partly filled 5f shell has several states in r²SCAN, and a calculation can end in one that is up to 0.1 eV per atom above the lowest, with another gap and another ranking of the magnetic orders. In our tests against measurement, r²SCAN bound trivalent americium too weakly, by about 0.8 eV for each Am atom, and tetravalent by 0.4. So it can make americium divalent where it really isn't.", "The ground state's moments on americium are the spins alone, without the orbital moments that spin–orbit coupling brings. In trivalent americium, the usual kind, the orbital moment cancels the spin, so americium may really have no moment.", "r²SCAN puts the filled 5f levels of americium too high and the empty ones too low, so the real gap may be much wider than r²SCAN's, as it was by 1.5 to 2 eV in our tests of three dioxides.", "r²SCAN+U can choose the wrong magnetic order, or give one to a crystal that really has none."], "caution": "Some of these results are doubtful; see the notes after them.", "values": {"electron_mass_mₑ": 2.3, "electron_masses_by_direction_mₑ": {"along a": 1.6, "along c": 1.8, "along b": 9.8}, "electron_density_of_states_mass_mₑ": 11, "effective_density_of_conduction_states_at_300_K_per_cm3": 9.4e+20, "distance_to_the_next_conduction_band_of_its_spin_eV": 0.0, "hole_mass_mₑ": 3.0, "hole_masses_by_direction_mₑ": {"at 20° from the normal to the ab plane": 1.9, "at 20° from a": 2.0, "along b": "over 50"}, "hole_density_of_states_mass_mₑ": 6.8, "effective_density_of_valence_states_at_300_K_per_cm3": 4.4e+20, "distance_to_the_next_valence_band_of_its_spin_eV": 0.0}, "structure": {"cell": {"a": 8.146, "b": 8.277, "c": 8.135, "beta": 90.04}, "sites": [["Ba", "4e", 0, 0.0025, 0.25], ["Sr", "4e", 0, 0.504, 0.25], ["Cr", "4c", 0.25, 0.25, 0], ["Am", "4d", 0.25, 0.25, 0.5], ["O", "8f", 0.0086, 0.2622, 0.039], ["O", "8f", 0.2105, 0.2571, 0.7586], ["O", "8f", 0.247, 0.0074, 0.0001]], "relaxed_in": "r²SCAN+U (U = 1 eV on Cr)", "starting_structure": "a guess, made by putting other elements into another crystal's structure, with its cell estimated from like compounds, by learned potentials and a fit to DFT's volumes"}, "ground_state": {"method": "r²SCAN+U", "program": "dft", "energy_above_hull_meV_per_atom": 45, "magnetic_order": "antiferromagnetic"}, "notes_on_the_results": {"notes": ["Holes: 1.93 mₑ at 20° from the normal to the ab plane, 2.05 at 20° from a and 140 along b, with a harmonic mean of 2.96. Their density-of-states mass, with all bands and valleys, is 6.80 mₑ. Two bands of one spin meet at the edge, to within 5 meV.", "The gap of these bands, 0.74 eV, is well under HSE06's, 1.75, so their edges may be other states than the real ones, or have other shapes.", "The magnetic cell is twice as large as the crystal's primitive cell. That folds the bands, so the next band can be the same one, brought from another wavevector.", "The remaining notes are on the crystal's structure and ground state.", "The crystal's relaxation began in space group P-1 with 20 atoms in the primitive cell, and ended within 0.03 Å of the higher symmetry of space group C2/c."]}, "run_times": {"this_property": ["r²SCAN+U single point with band energies, 11 runs (40 atoms, 90 k-points, spin-polarised): from 3.5 min (bands at 1 k-point) to 10 min (bands at 160 k-points) on 16 vCPUs (Intel Xeon), summing to 77 min.", "BoltzTraP2, band interpolation and Boltzmann transport (40 atoms, 24 bands, 767 irreducible k-points): 31 s on 4 vCPUs (AMD EPYC).", "Together these used 21 vCPU-hours."]}}